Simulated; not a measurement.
{"formula": "GeS", "space_group": "Fddd", "property": "electric field gradients and quadrupole couplings", "method": {"name": "r²SCAN", "program": "dft", "known_error": "In our tests on 74 crystals, 83 quadrupole couplings of various elements lay typically 10% from the measured ones, and within 25% four times in five, though small ones can be far off."}, "notes": ["The gradients are for atoms at rest. Vzz is the tensor's principal value of largest size. A coupling is the size of eQVzz/h, for the isotope's tabulated quadrupole moment Q (Stone, IAEA, INDC(NDS)-0833, 2021)."], "caution": "Some of these results are doubtful; see the notes after them.", "values": {"sites": {"Ge": {"Vzz_1e21_V_per_m2": -8.39, "asymmetry": 0.93, "isotope": "73Ge", "quadrupole_coupling_size_MHz": 39.8, "highest_NQR_line_MHz": 6.14}, "S": {"Vzz_1e21_V_per_m2": -1.1, "asymmetry": 0.99, "isotope": "33S", "quadrupole_coupling_size_MHz": 1.84, "highest_NQR_line_MHz": 1.06}}}, "structure": {"origin_choice": 2, "cell": {"a": 7.25, "b": 8.664, "c": 10.967}, "sites": [["Ge", "16e", 0.3596, 0.125, 0.125], ["S", "16f", 0.125, 0.3263, 0.125]], "relaxed_in": "r²SCAN", "starting_structure": "a calculated one from the Alexandria database"}, "ground_state": {"method": "r²SCAN", "program": "dft", "energy_above_hull_meV_per_atom": 139, "magnetic_order": "none"}, "notes_on_the_results": {"notes": ["By Löwdin's projections, S's p orbital along the axis of Vzz holds 1.52 electrons, and the two across it 1.48 each on average. These counts move charge from anions to cations, so they compare only between sites with like neighbours, and to about 0.03 electron. In our tests an imbalance of under 0.2 electron followed the gradient poorly.", "Where the asymmetry is near 1, Vzz's sign and axis say little.", "The remaining notes are on the crystal's structure and ground state.", "Another structure of this formula, a measured one (COD 2107064) in space group Pnma, whose strongest bonds, judged by their lengths, form layers, lies 95 meV per atom below the crystal.", "At its size, the gap in r²SCAN is typically 20 to 40% too narrow, by our tests, and can be under half the real one."]}, "run_times": {"this_property": ["r²SCAN single point with electric field gradients (8 atoms, 245 k-points): 7 s on 4 vCPUs (AMD EPYC).", "r²SCAN single point (8 atoms, 245 k-points): 11 s on 4 vCPUs (AMD EPYC).", "Together these used 72 vCPU-seconds."]}}